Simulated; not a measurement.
{"material": "Mg(0001) on NbB(111) (CrB structure)", "family": "metal films on borides", "design": {"metal": "Mg(0001)", "substrate": "NbB(111)"}, "interface": "Mg(0001) on NbB(111) (CrB structure)", "metal_structure": "hcp", "model": "A clean film on a clean face, at 0 K. It is strained to a common cell with at least six of its atoms to a layer, and never to a smaller one or a multiple of that, even where the two lattices match, so it usually meets the face at many different sites. The work of adhesion is the work to part them, or twice the metal's surface energy if that is less. The contact angle follows from it by the Young–Dupré equation.", "method": "r²SCAN+rVV10 with PAW at 450 eV, in the DFT code. The learned potential PET-MAD searched for the face's reconstruction and the film's placing, and DFT relaxed the lowest that it found, with the ceramic's lower half held and the film's outer layers rigid. There is no dipole correction. Each material's crystal and surface energy, and an insulator's band edges, were calculated once beforehand, and aren't among this design's timed runs.", "check_against_measurements": {"summary": "The work of adhesion was compared with published wetting, mostly read at second hand (Samsonov 1973, Passerone 2006 and 2007, and others). Nearly all is of liquid drops, whose works were divided by 0.78, the median ratio of the liquids' measured tensions to the calculated surface energies. On 18 pairs, changes were 1.21 J/m² off, against 1.36 for predicting none. All 18 were calculated to wet fully, though 13 were measured at over 90°, perhaps on oxidised faces. Each value is then twice the metal's surface energy, whatever the substrate. With one disputed pair, Cu on TiB₂, the method is no better than predicting no change. The height is unchecked. Those pairs are all on TiB₂, ZrB₂ and HfB₂, so the other borides are unchecked, as are films of Sb, Bi and compounds.", "properties": {"work of adhesion": {"bar": "missed, with an error in a change of 1.21 J/m² where at most 0.45 was allowed, and 55% of signs right where 80% were needed", "least_change_taken_as_resolved": "1.3 J/m²"}}}, "work_of_adhesion_J_per_m2": 1.33, "work_to_part_J_per_m2": 2.45, "work_to_part_before_sides_relax_J_per_m2": 2.71, "work_to_part_by_PET_MAD_J_per_m2": 2.52, "given_back_as_sides_relax_J_per_m2": {"film": 0.2, "ceramic": 0.06}, "contact_angle_degrees": 0, "metal_surface_energy_J_per_m2": 0.66, "ceramic_surface_energy_mean_of_both_faces_J_per_m2": 3.44, "first_layer_above_highest_ceramic_atom_angstrom": 1.97, "first_layer_to_nearest_ceramic_atom": {"Mg–B": {"least_angstrom": 2.35, "mean_angstrom": 2.54, "film_atoms": 7, "film_atoms_near_the_least": 6, "near_means_within_angstrom": 0.35}, "Mg–Nb": {"least_angstrom": 2.82, "mean_angstrom": 2.92, "film_atoms": 7, "film_atoms_near_the_least": 7, "near_means_within_angstrom": 0.35}}, "in_the_top_angstrom_of_a_cell_of_the_bare_face": "2 B and 2 Nb", "area_angstrom2": 61.8, "film_principal_strains": [0.025, -0.0189], "angle_as_laid_between_film_shortest_in_plane_bond_and_face_shortest_repeat_degrees": 23.8, "k_mesh": [5, 3, 1], "crystals": ["NbB is indexed in Cmcm, with a = 3.293 Å, b = 8.729 Å, c = 3.163 Å, as DFT relaxed it. It started from the Crystallography Open Database's entry 1511254, which PET-MAD relaxed first."], "structure_relaxed_by_PET_MAD": {"cell_angstrom": [[-3.503, 4.416, 0.0], [-6.99, -8.831, 0.0], [0.0, 0.0, 28.115]], "elements": ["B", "B", "B", "Nb", "Nb", "Nb", "Nb", "Nb", "Nb", "B", "B", "B", "B", "B", "B", "Nb", "Nb", "Nb", "Nb", "Nb", "Nb", "B", "B", "B", "B", "B", "B", "Nb", "Nb", "Nb", "Nb", "Nb", "Nb", "B", "B", "B", "B", "B", "B", "Nb", "Nb", "Nb", "Nb", "Nb", "Nb", "B", "B", "B", "Mg", "Mg", "Mg", "Mg", "Mg", "Mg", "Mg", "Mg", "Mg", "Mg", "Mg", "Mg", "Mg", "Mg", "Mg", "Mg", "Mg", "Mg", "Mg", "Mg", "Mg", "Mg", "Mg", "Mg", "Mg", "Mg", "Mg", "Mg"], "positions_angstrom": [[-5.752, -4.894, 5.5], [-3.428, 3.938, 5.5], [-4.59, -0.478, 5.5], [-5.82, -2.523, 5.596], [-6.982, -6.939, 5.596], [-4.657, 1.892, 5.596], [-8.124, -4.263, 6.088], [-2.296, 0.152, 6.088], [-3.458, -4.263, 6.088], [-8.265, -1.874, 6.096], [-2.438, 2.542, 6.096], [-3.6, -1.874, 6.096], [-5.732, -7.179, 7.583], [-3.408, 1.652, 7.583], [-4.57, -2.763, 7.583], [-5.852, -4.783, 7.799], [-3.527, 4.048, 7.799], [-4.69, -0.367, 7.799], [-6.98, -2.128, 8.24], [-8.142, -6.543, 8.24], [-2.315, -2.128, 8.24], [-8.271, -4.148, 8.431], [-2.444, 0.267, 8.431], [-3.606, -4.148, 8.431], [-4.549, -5.048, 9.854], [-9.217, -5.044, 9.826], [-3.394, -0.637, 9.842], [-5.847, -7.06, 10.034], [-3.527, 1.762, 10.026], [-4.684, -2.658, 10.051], [-6.96, -4.413, 10.44], [-1.141, 0.001, 10.425], [-5.797, -0.005, 10.474], [-7.098, -2.016, 10.668], [-8.269, -6.426, 10.642], [-2.43, -2.029, 10.654], [-8.038, -2.92, 12.085], [-2.209, 1.521, 12.086], [-3.354, -2.922, 12.103], [-4.658, -4.963, 12.296], [-9.369, -4.933, 12.213], [-3.492, -0.545, 12.235], [-5.8, -2.313, 12.653], [-6.98, -6.689, 12.605], [-4.628, 2.137, 12.636], [-7.06, -4.295, 12.748], [-1.218, 0.147, 12.704], [-5.844, 0.126, 12.848], [-4.493, 3.901, 14.935], [-4.24, 0.362, 14.96], [-3.517, -2.666, 14.565], [-6.652, -1.226, 15.109], [-6.055, -4.592, 14.902], [-8.649, -3.233, 14.587], [-1.968, 2.288, 14.682], [-2.313, 0.616, 17.465], [-5.314, 1.88, 17.395], [-4.764, -1.302, 17.503], [-7.817, 0.006, 17.523], [-7.284, -3.198, 17.456], [-6.785, -6.415, 17.292], [-2.74, 3.744, 17.459], [-4.629, 3.619, 20.053], [-4.126, 0.465, 20.053], [-3.623, -2.689, 20.053], [-6.623, -1.427, 20.053], [-6.121, -4.581, 20.053], [-9.121, -3.32, 20.053], [-1.629, 2.358, 20.053], [-2.294, 0.675, 22.615], [-5.294, 1.937, 22.615], [-4.791, -1.217, 22.615], [-7.791, 0.044, 22.615], [-7.288, -3.11, 22.615], [-6.786, -6.264, 22.615], [-2.796, 3.829, 22.615]]}, "structure_relaxed_by_DFT": {"cell_angstrom": [[-3.503, 4.416, 0.0], [-6.99, -8.831, 0.0], [0.0, 0.0, 28.115]], "elements": ["B", "B", "B", "Nb", "Nb", "Nb", "Nb", "Nb", "Nb", "B", "B", "B", "B", "B", "B", "Nb", "Nb", "Nb", "Nb", "Nb", "Nb", "B", "B", "B", "B", "B", "B", "Nb", "Nb", "Nb", "Nb", "Nb", "Nb", "B", "B", "B", "B", "B", "B", "Nb", "Nb", "Nb", "Nb", "Nb", "Nb", "B", "B", "B", "Mg", "Mg", "Mg", "Mg", "Mg", "Mg", "Mg", "Mg", "Mg", "Mg", "Mg", "Mg", "Mg", "Mg", "Mg", "Mg", "Mg", "Mg", "Mg", "Mg", "Mg", "Mg", "Mg", "Mg", "Mg", "Mg", "Mg", "Mg"], "positions_angstrom": [[-5.752, -4.894, 5.5], [-3.428, 3.938, 5.5], [-4.59, -0.478, 5.5], [-5.82, -2.523, 5.596], [-6.982, -6.939, 5.596], [-4.657, 1.892, 5.596], [-8.124, -4.263, 6.088], [-2.296, 0.152, 6.088], [-3.458, -4.263, 6.088], [-8.265, -1.874, 6.096], [-2.438, 2.542, 6.096], [-3.6, -1.874, 6.096], [-5.732, -7.179, 7.583], [-3.408, 1.652, 7.583], [-4.57, -2.763, 7.583], [-5.852, -4.783, 7.799], [-3.527, 4.048, 7.799], [-4.69, -0.367, 7.799], [-6.98, -2.128, 8.24], [-8.142, -6.543, 8.24], [-2.315, -2.128, 8.24], [-8.271, -4.148, 8.431], [-2.444, 0.267, 8.431], [-3.606, -4.148, 8.431], [-4.554, -5.038, 9.838], [-9.22, -5.037, 9.81], [-3.394, -0.627, 9.82], [-5.848, -7.053, 10.012], [-3.526, 1.768, 10.007], [-4.687, -2.651, 10.022], [-6.977, -4.387, 10.428], [-1.153, 0.027, 10.419], [-5.81, 0.019, 10.455], [-7.102, -1.994, 10.652], [-8.271, -6.406, 10.631], [-2.432, -2.006, 10.638], [-8.059, -2.899, 12.094], [-2.223, 1.541, 12.106], [-3.37, -2.902, 12.092], [-4.66, -4.94, 12.245], [-9.378, -4.915, 12.166], [-3.49, -0.52, 12.183], [-5.806, -2.294, 12.622], [-6.98, -6.659, 12.585], [-4.644, 2.161, 12.61], [-7.075, -4.267, 12.729], [-1.225, 0.182, 12.709], [-5.845, 0.147, 12.821], [-4.492, 3.906, 14.939], [-4.274, 0.35, 14.918], [-3.536, -2.664, 14.541], [-6.678, -1.207, 15.076], [-6.035, -4.537, 14.872], [-8.65, -3.26, 14.552], [-2.025, 2.236, 14.615], [-2.333, 0.628, 17.427], [-5.313, 1.886, 17.364], [-4.779, -1.296, 17.461], [-7.81, 0.02, 17.487], [-7.298, -3.185, 17.426], [-6.792, -6.418, 17.194], [-2.734, 3.758, 17.42], [-4.635, 3.622, 19.987], [-4.133, 0.468, 19.987], [-3.63, -2.686, 19.987], [-6.63, -1.424, 19.987], [-6.128, -4.578, 19.987], [-9.128, -3.317, 19.987], [-1.635, 2.36, 19.987], [-2.3, 0.678, 22.549], [-5.3, 1.94, 22.549], [-4.798, -1.214, 22.549], [-7.798, 0.048, 22.549], [-7.295, -3.106, 22.549], [-6.792, -6.26, 22.549], [-2.803, 3.832, 22.549]]}, "work_of_adhesion_is_capped": "The calculated work to part is larger than the metal's own work of cohesion, so the work of adhesion is the latter. The work to part is the interface's, and a margin of under about 0.1 J/m² doesn't settle which would break first.", "run_times": ["search of a film's placings with PET-MAD (76 atoms): 41 s on 16 vCPUs (AMD EPYC).", "r²SCAN+rVV10 relaxation of a slab, 5 runs (28 to 76 atoms): 32 to 92 s each on 16 vCPUs (AMD EPYC, Intel Xeon)."]}